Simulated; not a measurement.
{"formula": "La2PdSb2", "space_group": "P6_3mc", "property": "surface energy and work function", "of": {"face": "(0 0 0 1)", "terminations": ["half a plane of La, with Sb at 1.90 Å, La at 3.77 Å and Pd at 5.74 Å beneath it as cut", "half a plane of La, with Sb at 2.01 Å beneath it as cut"]}, "method": {"name": "r²SCAN+rVV10 on a slab", "program": "dft", "known_error": "In our r²SCAN tests, work functions were 0.2 eV too low on average and up to 0.7 (37 faces of 16 crystals), and five elements' mean surface energies within 21% of measurement; compounds' are untested."}, "notes": ["The surface stress is rough: in our test on one face of a metal, it went from 0.8 to 1.9 N/m with the mesh and the thickness.", "The cut leaves half of one plane on each side, and a face that ends in a whole plane can have very different values.", "The cut breaks 16.2 La–Sb (3.27 to 3.34 Å) and 8.1 La–Pd (3.40 Å) bonds per nm², for the two new faces together.", "The slab's two sides differ, so its energy and stress are their means, and any pair of numbers is in the order of the terminations.", "The slab is bare and stoichiometric. A learned potential (PET-OMat) chose its cut and starting positions, from which r²SCAN+rVV10 relaxed it, with its middle held. A reconstruction may have been missed, and no other thickness was tried.", "The values leave out spin–orbit coupling."], "caution": "Some of these results are doubtful; see the notes after them.", "structure": {"cell": {"a": 4.62, "c": 15.713}, "sites": [["La", "2b", "1/3", "2/3", 0], ["La", "2b", "1/3", "2/3", 0.2598], ["Pd", "2a", 0, 0, 0.1252], ["Sb", "2a", 0, 0, 0.3805], ["Sb", "2b", "1/3", "2/3", 0.632]], "relaxed_in": "r²SCAN+rVV10", "starting_structure": "a calculated one, made by putting other elements into a structure from the Materials Project or the Crystallography Open Database and relaxing it with the learned potential PET-OMat", "slab": {"atoms": 20, "thickness_A": 15.7, "surface_cell": {"a": 4.62, "b": 8.0, "gamma": 90.0}}}, "values": {"mean_surface_energy_J_per_m2": 1.39, "work_function_eV": [1.69, 1.74], "mean_tensile_surface_stress_averaged_over_directions_N_per_m": -0.2, "outer_atoms_move_out_from_slab_middle_A": [{"La": -0.42}, {"La": -0.43}]}, "ground_state": {"method": "r²SCAN+rVV10", "program": "dft", "energy_above_hull_meV_per_atom": 1, "magnetic_order": "none"}, "notes_on_the_results": {"notes": ["Another cut of this face, which the learned potential puts about as low or lower, wasn't calculated to the end or failed a check.", "The remaining notes are on the crystal's structure and ground state.", "The ground state's bands, in r²SCAN+rVV10, touch or overlap only slightly, and that functional can close a real gap."]}, "run_times": {"this_property": ["The learned potential PET-OMat, first guess at the structure, which DFT may not use (10 atoms): 7 s on 4 vCPUs (Intel Xeon).", "The learned potential PET-OMat, screening and relaxations of candidate slabs, 3 runs (at most 112 atoms): from 25 s (1 face) to 5.9 min (14 faces) on 16 vCPUs (AMD EPYC), summing to 7.2 min.", "r²SCAN+rVV10 relaxation in a fixed cell, 5 runs (cell with vacuum): from 1.9 min (30 atoms, 24 k-points, 6 steps) to 8.8 min (70 atoms, 10 k-points, 5 steps) on 16 vCPUs (Intel Xeon), summing to 17 min.", "r²SCAN+rVV10 single point, 8 runs: from 69 s (20 atoms, 84 k-points, cell with vacuum) to 3.6 min (70 atoms, 21 k-points, cell with vacuum) on 16 vCPUs (Intel Xeon), summing to 18 min.", "r²SCAN+rVV10 single point with band energies, 2 runs (cell with vacuum): 4.0 min (30 atoms, 48 k-points, bands at 18 k-points) and 7.5 min (70 atoms, 21 k-points, bands at 10 k-points) on 16 vCPUs (Intel Xeon).", "Together these used 14 vCPU-hours.", "These runs were for 5 cuts of its faces together."]}}